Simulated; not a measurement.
{"formula": "Bi2Te2O5(TeO3)2", "space_group": "P2_1/c", "property": "surface energy and band edges", "of": {"face": "(0 1 1)", "termination": "O (out of BiTeO3), with Te (out of TeO) at 1.47 Å, O at 2.07 Å, BiTeO at 2.42 Å, O at 2.66 Å, O (out of TeO) at 2.85 Å, 2 O at 2.96 Å, O at 3.25 Å, Te at 3.41 Å, BiTeO at 3.57 Å, O at 3.67 Å, O at 3.78 Å, 2 O at 3.91 Å, BiTeO2 (out of BiTeO3) at 4.32 Å and Te at 4.66 Å beneath it as cut"}, "method": {"name": "r²SCAN on a slab", "program": "dft"}, "notes": ["The cut isn't flat, but goes round some atoms.", "The cut breaks 5.6 Bi–O (2.25 to 2.51 Å) and 1.4 Te–O (2.26 Å) bonds per nm², besides 1.4 Bi–O (2.90 Å) contacts, for the two new faces together.", "The slab is bare and stoichiometric. A learned potential (PET-OMat) chose its cut and starting positions, from which r²SCAN relaxed it, with its middle held.", "The values leave out spin–orbit coupling.", "The remaining notes are on the crystal's structure and ground state.", "Without spin–orbit coupling, the gap in r²SCAN of a compound of Pb, Bi or Po can be far wider than the real one, as it is in PbTe and Bi₂Te₃.", "With spin–orbit coupling a gap in r²SCAN is usually too narrow, so it needn't be nearer the real one than the gap without."], "caution": "Some of these results are doubtful; see the notes after them.", "structure": {"cell": {"a": 7.019, "b": 8.015, "c": 19.64, "beta": 105.76}, "sites": [["Bi", "4e", 0.143, 0.1183, 0.0778], ["Bi", "4e", 0.347, 0.6106, 0.915], ["Te", "4e", 0.0351, 0.1643, 0.2542], ["Te", "4e", 0.1827, 0.6431, 0.0722], ["Te", "4e", 0.3395, 0.1197, 0.926], ["Te", "4e", 0.4874, 0.0846, 0.7424], ["O", "4e", 0.0571, 0.6762, 0.9702], ["O", "4e", 0.0637, 0.6466, 0.3444], ["O", "4e", 0.0991, 0.0717, 0.958], ["O", "4e", 0.2062, 0.5226, 0.7666], ["O", "4e", 0.2077, 0.154, 0.7493], ["O", "4e", 0.2439, 0.169, 0.3925], ["O", "4e", 0.321, 0.6544, 0.5836], ["O", "4e", 0.3673, 0.519, 0.0373], ["O", "4e", 0.3856, 0.6033, 0.1885], ["O", "4e", 0.4616, 0.1724, 0.0218], ["O", "4e", 0.4765, 0.224, 0.6649]], "relaxed_in": "r²SCAN", "starting_structure": "a measured one from the Crystallography Open Database", "slab": {"atoms": 204, "thickness_A": 22.1, "surface_cell": {"a": 7.02, "b": 20.6, "gamma": 94.7}}}, "values": {"surface_energy_J_per_m2": null, "ionisation_energy_eV": null, "electron_affinity_eV": null}, "ground_state": {"method": "r²SCAN", "program": "dft", "energy_above_hull_meV_per_atom": 0, "magnetic_order": "none"}, "notes_on_the_results": {"notes": ["More than 3.5 Å below the face, neighbouring atoms move 0.5 Å against each other as the slab relaxes, so it may no longer be a piece of this crystal. So its figures are unreliable, and none is given as a value.", "The remaining notes are on the crystal's structure and ground state.", "The ground state's band edges weren't searched for again with spin–orbit coupling, so its gap with that may be too wide."], "on_the_method": {"known_error": "None applies, since it gives no value."}}, "run_times": {"this_property": ["The learned potential PET-OMat, first guess at the structure, which DFT may not use (68 atoms): 16 s on 4 vCPUs (AMD EPYC).", "The learned potential PET-OMat, screening and relaxations of candidate slabs, 6 runs: from 8 s (at most 128 atoms) to 13 min (at most 200 atoms, 9 faces) on 16 vCPUs, summing to 28 min.", "r²SCAN relaxation in a fixed cell, 9 runs (cell with vacuum): from 1.9 min (136 atoms, 3 k-points, 9 steps) to 5.2 min (136 atoms, 6 k-points, 9 steps) on 16 vCPUs (AMD EPYC), summing to 34 min.", "r²SCAN single point, 14 runs: from 16 s (68 atoms, 12 k-points) to 3.4 min (204 atoms, 6 k-points, cell with vacuum) on 16 vCPUs (AMD EPYC), summing to 16 min.", "r²SCAN single point with band energies, 6 runs: from 16 s (68 atoms, 9 k-points, bands at 1 k-point) to 6.7 min (204 atoms, 6 k-points, bands at 11 k-points, cell with vacuum) on 16 vCPUs (AMD EPYC), summing to 22 min.", "HSE06 single point with band energies (68 atoms, 4 k-points, bands at 3 k-points): 75 s on 32 vCPUs (AMD EPYC).", "HSE06 single point (68 atoms, 4 k-points, cell with vacuum): 1.8 min on 16 vCPUs (AMD EPYC).", "HSE06 single point (136 atoms, 2 k-points, cell with vacuum): 90 min on 32 vCPUs (AMD EPYC).", "Together these used 76 vCPU-hours.", "These runs were for 5 cuts of its faces together."]}}